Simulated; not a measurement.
{"formula": "Y5Ni2Sb", "space_group": "I4/mcm", "property": "Bader charges", "method": {"name": "r²SCAN, with Bader's analysis of an all-electron density by linearised augmented plane waves (LAPW), on the structure that was relaxed by PAW", "program": "The DFT code, after a first analysis in the DFT code", "known_error": "LAPW is used since a first analysis by PAW showed a very flat density between the atoms. There a small change of the density can create, remove or multiply the electrons outside the atoms, and the DFT code warns that even a small error or strain can change an atom's charge by over 1 e. We give no figure for LAPW's own error, and these values are for one functional, one volume and one k-mesh, and for its default basis. A larger basis can still change or remove a faint maximum."}, "notes": ["A Bader charge is not an oxidation state: in a salt it's usually smaller, and in an alloy it also counts how the atoms share the space.", "Our own script averages the atoms' charges, and gives any maximum of the density on a bond between two like atoms of a non-metal or metalloid to those atoms.", "Electrons between the atoms, as in an electride, count as an atom's unless the density has a maximum there.", "The values leave out spin–orbit coupling."], "values": {"mean_charges_e": {"Y": 1.33, "Ni": -2.15, "Sb": -2.21}, "mean_basin_volumes_Å3": {"Y": 19.1, "Ni": 28.4, "Sb": 42.1}, "electrons_outside_the_atoms_per_formula_unit": 0.12}, "structure": {"cell": {"a": 7.671, "c": 13.292}, "sites": [["Y", "4c", 0, 0, 0], ["Y", "16l", 0.1565, 0.6565, 0.1368], ["Ni", "8h", 0.3692, 0.8692, 0], ["Sb", "4a", 0, 0, 0.25]], "relaxed_in": "r²SCAN", "starting_structure": "a calculated one from the Materials Project"}, "ground_state": {"method": "r²SCAN", "program": "dft", "energy_above_hull_meV_per_atom": 16, "magnetic_order": "none"}, "notes_on_the_results": {"notes": ["The density has maxima away from the nuclei, whose 0.12 electrons per formula unit belong to no atom.", "Those maxima are faint: on the way to a nearby nucleus the density falls by at most 0.42%. The charges of a formula unit's atoms add up to the electrons outside the atoms, and so depend on them too.", "No other run in this record confirms LAPW's figures."]}, "run_times": {"this_property": ["r²SCAN single point with Bader charges (16 atoms, 245 k-points): 52 s on 4 vCPUs (AMD EPYC).", "r²SCAN all-electron LAPW single point with Bader charges (16 atoms, 245 k-points): 5.2 min on 4 vCPUs (Intel Xeon).", "Together these used 24 vCPU-minutes."]}}